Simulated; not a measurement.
{"material": "amorphous La₀.₉Sc₀.₁O₁.₀₉N₀.₂₇ on 4H-SiC", "family": "amorphous insulators on GaN and silicon carbide", "design": {"channel": "4H-SiC", "host": "La", "guest": "Sc", "share": 0.1, "nitrogen": 0.2}, "what": "one periodic stack of amorphous La₀.₉Sc₀.₁O₁.₀₉N₀.₂₇ and 4H-SiC(0001), with two interfaces", "formula": "La35Sc4C120H24N13O51Si120", "method": "Quenched from the melt with the learned potential PET-MAD, and partly relaxed in r²SCAN with the channel's inner planes held. The barriers use this stack's line-up, HSE06 edges for the channel, and dielectric-dependent PBE0 edges for the vibrating glass. The channel is two mirrored halves, whose backs are capped with hydrogen and face each other across a gap.", "check_against_measurements": {"summary": "Barriers for holes were compared with 18 photoemission values from three groups, mostly of simple oxides on GaN. A change of insulator within one group's values was 0.63 eV off, against 1.03 eV for predicting no change, but among the metal oxides alone it was hardly better than predicting no change. Barriers for electrons failed the same check (1.6 eV off, no better than no change), and oxynitrides, the interface's own dipole and the other properties are unchecked.", "properties": {"barrier for holes": {"bar": "missed, with an error in a change of 0.63 eV, where 0.5 was allowed and predicting no change gives 1.03", "least_change_taken_as_resolved": "0.65 eV"}}, "failed": {"barrier for electrons": "an error in a change of 1.63 eV, against a bar of 0.50 and 1.60 for predicting no change"}}, "known_limit": "Against 12 measured cases on GaN and SiC, ten of this method's conduction edges were within about 0.8 eV, as often high as low. MgO's was about 3 eV too low, and that of an oxide of Al and Ti 1.5 eV too high. So a change in the barrier for electrons between insulators was no better than predicting none.", "caveats": ["By our own rule, a cell is partly crystallised if its cations' strongest Bragg peak is over half a perfect crystal's. Glassy ones have 0.15 to 0.4 of it, and some lie between.", "The hybrid's gaps of these glasses can miss those of real films by about 2 eV either way. Silica's is 9.9 eV against a measured 8.9 (Afanas'ev and Stesmans, 2000), and MgO's barriers on GaN are 2.3 eV for holes and 0.1 for electrons, against a measured 1.2 and 2.8 (Supardan and colleagues, 2019)."], "quench_ps": 13.8, "partly_crystallised": false, "strongest_bragg_peak_of_the_cations": 0.273, "barriers_ev": {"electrons": -0.281, "holes": 0.624}, "r2scan_gap_at_one_k_point_ev": 1.571, "largest_force_left_ev_angstrom": 0.29, "structure_from_learned_potential": {"lattice_angstrom": [[9.228, 5.328, 0.0], [-9.228, 5.328, 0.0], [0.0, 0.0, 48.89]], "sites_fractional": [["Si", 0.0002, 0.5014, 0.5612], ["Si", 0.1722, 0.8412, 0.5618], ["Si", 0.9973, 0.9977, 0.561], ["Si", 0.1611, 0.3271, 0.5621], ["Si", 0.3296, 0.6655, 0.5633], ["Si", 0.3403, 0.175, 0.5638], ["Si", 0.5081, 0.503, 0.5608], ["Si", 0.6633, 0.8331, 0.5616], ["Si", 0.5059, 0.0073, 0.5601], ["Si", 0.6743, 0.3383, 0.5585], ["Si", 0.8392, 0.6676, 0.5605], ["Si", 0.8351, 0.1669, 0.5539], ["C", 0.1675, 0.6701, 0.5485], ["C", 0.3381, 0.007, 0.5486], ["C", 0.167, 0.1649, 0.5488], ["C", 0.3335, 0.4979, 0.5497], ["C", 0.4986, 0.834, 0.5484], ["C", 0.5046, 0.3361, 0.5476], ["C", 0.6712, 0.671, 0.548], ["C", 0.8314, 0.9971, 0.5474], ["C", 0.6699, 0.1699, 0.5457], ["C", 0.8374, 0.5032, 0.5464], ["C", 0.0034, 0.8359, 0.5478], ["C", 0.0025, 0.3353, 0.5468], ["Si", 0.167, 0.6677, 0.5099], ["Si", 0.3336, 0.0012, 0.5098], ["Si", 0.1674, 0.1664, 0.5099], ["Si", 0.3331, 0.4995, 0.5102], ["Si", 0.4988, 0.8326, 0.5097], ["Si", 0.5, 0.3335, 0.5092], ["Si", 0.6672, 0.6674, 0.5094], ["Si", 0.8328, 0.9988, 0.5085], ["Si", 0.6667, 0.167, 0.5077], ["Si", 0.8343, 0.5012, 0.5086], ["Si", 0.001, 0.8337, 0.5093], ["Si", 0.0011, 0.3342, 0.5084], ["C", 0.1667, 0.5, 0.4963], ["C", 0.3333, 0.8333, 0.4963], ["C", 0.1667, 1.0, 0.4963], ["C", 0.3333, 0.3333, 0.4963], ["C", 0.5, 0.6667, 0.4963], ["C", 0.5, 0.1667, 0.4963], ["C", 0.6667, 0.5, 0.4963], ["C", 0.8333, 0.8333, 0.4963], ["C", 0.6667, 1.0, 0.4963], ["C", 0.8333, 0.3333, 0.4963], ["C", 0.0, 0.6667, 0.4963], ["C", 0.0, 0.1667, 0.4963], ["Si", 0.1667, 0.5, 0.4575], ["Si", 0.3333, 0.8333, 0.4575], ["Si", 0.1667, 1.0, 0.4575], ["Si", 0.3333, 0.3333, 0.4575], ["Si", 0.5, 0.6667, 0.4575], ["Si", 0.5, 0.1667, 0.4575], ["Si", 0.6667, 0.5, 0.4575], ["Si", 0.8333, 0.8333, 0.4575], ["Si", 0.6667, 1.0, 0.4575], ["Si", 0.8333, 0.3333, 0.4575], ["Si", 0.0, 0.6667, 0.4575], ["Si", 0.0, 0.1667, 0.4575], ["C", 0.1667, 0.6667, 0.4446], ["C", 0.3333, 0.0, 0.4446], ["C", 0.1667, 0.1667, 0.4446], ["C", 0.3333, 0.5, 0.4446], ["C", 0.5, 0.8333, 0.4446], ["C", 0.5, 0.3333, 0.4446], ["C", 0.6667, 0.6667, 0.4446], ["C", 0.8333, 0.0, 0.4446], ["C", 0.6667, 0.1667, 0.4446], ["C", 0.8333, 0.5, 0.4446], ["C", 0.0, 0.8333, 0.4446], ["C", 0.0, 0.3333, 0.4446], ["Si", 0.1667, 0.6667, 0.406], ["Si", 0.3333, 0.0, 0.406], ["Si", 0.1667, 0.1667, 0.406], ["Si", 0.3333, 0.5, 0.406], ["Si", 0.5, 0.8333, 0.406], ["Si", 0.5, 0.3333, 0.406], ["Si", 0.6667, 0.6667, 0.406], ["Si", 0.8333, 0.0, 0.406], ["Si", 0.6667, 0.1667, 0.406], ["Si", 0.8333, 0.5, 0.406], ["Si", 0.0, 0.8333, 0.406], ["Si", 0.0, 0.3333, 0.406], ["C", 1.0, 0.5, 0.3933], ["C", 0.1667, 0.8333, 0.3933], ["C", 0.0, 0.0, 0.3933], ["C", 0.1667, 0.3333, 0.3933], ["C", 0.3333, 0.6667, 0.3933], ["C", 0.3333, 0.1667, 0.3933], ["C", 0.5, 0.5, 0.3933], ["C", 0.6667, 0.8333, 0.3933], ["C", 0.5, 1.0, 0.3933], ["C", 0.6667, 0.3333, 0.3933], ["C", 0.8333, 0.6667, 0.3933], ["C", 0.8333, 0.1667, 0.3933], ["Si", 1.0, 0.5, 0.3545], ["Si", 0.1667, 0.8333, 0.3545], ["Si", 0.0, 0.0, 0.3545], ["Si", 0.1667, 0.3333, 0.3545], ["Si", 0.3333, 0.6667, 0.3545], ["Si", 0.3333, 0.1667, 0.3545], ["Si", 0.5, 0.5, 0.3545], ["Si", 0.6667, 0.8333, 0.3545], ["Si", 0.5, 1.0, 0.3545], ["Si", 0.6667, 0.3333, 0.3545], ["Si", 0.8333, 0.6667, 0.3545], ["Si", 0.8333, 0.1667, 0.3545], ["C", 0.1667, 0.6667, 0.3416], ["C", 0.3333, 0.0, 0.3416], ["C", 0.1667, 0.1667, 0.3416], ["C", 0.3333, 0.5, 0.3416], ["C", 0.5, 0.8333, 0.3416], ["C", 0.5, 0.3333, 0.3416], ["C", 0.6667, 0.6667, 0.3416], ["C", 0.8333, 0.0, 0.3416], ["C", 0.6667, 0.1667, 0.3416], ["C", 0.8333, 0.5, 0.3416], ["C", 0.0, 0.8333, 0.3416], ["C", 0.0, 0.3333, 0.3416], ["H", 0.1667, 0.6667, 0.3197], ["H", 0.3333, 0.0, 0.3197], ["H", 0.1667, 0.1667, 0.3197], ["H", 0.3333, 0.5, 0.3197], ["H", 0.5, 0.8333, 0.3197], ["H", 0.5, 0.3333, 0.3197], ["H", 0.6667, 0.6667, 0.3197], ["H", 0.8333, 0.0, 0.3197], ["H", 0.6667, 0.1667, 0.3197], ["H", 0.8333, 0.5, 0.3197], ["H", 0.0, 0.8333, 0.3197], ["H", 0.0, 0.3333, 0.3197], ["Si", 0.9987, 0.4983, 0.9978], ["Si", 0.1722, 0.8323, 0.9997], ["Si", 0.0306, 0.0103, 0.0017], ["Si", 0.1565, 0.329, 0.0014], ["Si", 0.3371, 0.6702, 0.998], ["Si", 0.3047, 0.153, 0.0026], ["Si", 0.4866, 0.4901, 0.9995], ["Si", 0.6778, 0.8314, 0.9986], ["Si", 0.4994, 0.005, 0.0019], ["Si", 0.658, 0.3346, 0.997], ["Si", 0.8445, 0.6697, 0.9989], ["Si", 0.8289, 0.1632, 0.999], ["C", 0.1677, 0.6641, 0.0118], ["C", 0.3306, 0.9985, 0.0142], ["C", 0.1644, 0.1771, 0.0182], ["C", 0.3277, 0.5006, 0.0123], ["C", 0.5071, 0.836, 0.0113], ["C", 0.4877, 0.3248, 0.0118], ["C", 0.6665, 0.6598, 0.0108], ["C", 0.8437, 0.0004, 0.0108], ["C", 0.6666, 0.1703, 0.0125], ["C", 0.8323, 0.4987, 0.0115], ["C", 0.0059, 0.8331, 0.0132], ["C", 0.9925, 0.332, 0.0125], ["Si", 0.1666, 0.6657, 0.0508], ["Si", 0.3328, 0.9998, 0.0522], ["Si", 0.1664, 0.1686, 0.0543], ["Si", 0.3321, 0.5002, 0.0512], ["Si", 0.5014, 0.8333, 0.0509], ["Si", 0.4977, 0.3315, 0.051], ["Si", 0.6667, 0.6651, 0.0507], ["Si", 0.8358, 0.0004, 0.0508], ["Si", 0.6673, 0.1683, 0.0512], ["Si", 0.8332, 0.4995, 0.0506], ["Si", 0.0008, 0.8328, 0.0517], ["Si", 0.9982, 0.3333, 0.0512], ["C", 0.1667, 0.5, 0.0643], ["C", 0.3333, 0.8333, 0.0643], ["C", 0.1667, 1.0, 0.0643], ["C", 0.3333, 0.3333, 0.0643], ["C", 0.5, 0.6667, 0.0643], ["C", 0.5, 0.1667, 0.0643], ["C", 0.6667, 0.5, 0.0643], ["C", 0.8333, 0.8333, 0.0643], ["C", 0.6667, 1.0, 0.0643], ["C", 0.8333, 0.3333, 0.0643], ["C", 0.0, 0.6667, 0.0643], ["C", 0.0, 0.1667, 0.0643], ["Si", 0.1667, 0.5, 0.103], ["Si", 0.3333, 0.8333, 0.103], ["Si", 0.1667, 1.0, 0.103], ["Si", 0.3333, 0.3333, 0.103], ["Si", 0.5, 0.6667, 0.103], ["Si", 0.5, 0.1667, 0.103], ["Si", 0.6667, 0.5, 0.103], ["Si", 0.8333, 0.8333, 0.103], ["Si", 0.6667, 1.0, 0.103], ["Si", 0.8333, 0.3333, 0.103], ["Si", 0.0, 0.6667, 0.103], ["Si", 0.0, 0.1667, 0.103], ["C", 0.1667, 0.6667, 0.1159], ["C", 0.3333, 0.0, 0.1159], ["C", 0.1667, 0.1667, 0.1159], ["C", 0.3333, 0.5, 0.1159], ["C", 0.5, 0.8333, 0.1159], ["C", 0.5, 0.3333, 0.1159], ["C", 0.6667, 0.6667, 0.1159], ["C", 0.8333, 0.0, 0.1159], ["C", 0.6667, 0.1667, 0.1159], ["C", 0.8333, 0.5, 0.1159], ["C", 0.0, 0.8333, 0.1159], ["C", 0.0, 0.3333, 0.1159], ["Si", 0.1667, 0.6667, 0.1545], ["Si", 0.3333, 0.0, 0.1545], ["Si", 0.1667, 0.1667, 0.1545], ["Si", 0.3333, 0.5, 0.1545], ["Si", 0.5, 0.8333, 0.1545], ["Si", 0.5, 0.3333, 0.1545], ["Si", 0.6667, 0.6667, 0.1545], ["Si", 0.8333, 0.0, 0.1545], ["Si", 0.6667, 0.1667, 0.1545], ["Si", 0.8333, 0.5, 0.1545], ["Si", 0.0, 0.8333, 0.1545], ["Si", 0.0, 0.3333, 0.1545], ["C", 1.0, 0.5, 0.1673], ["C", 0.1667, 0.8333, 0.1673], ["C", 0.0, 0.0, 0.1673], ["C", 0.1667, 0.3333, 0.1673], ["C", 0.3333, 0.6667, 0.1673], ["C", 0.3333, 0.1667, 0.1673], ["C", 0.5, 0.5, 0.1673], ["C", 0.6667, 0.8333, 0.1673], ["C", 0.5, 1.0, 0.1673], ["C", 0.6667, 0.3333, 0.1673], ["C", 0.8333, 0.6667, 0.1673], ["C", 0.8333, 0.1667, 0.1673], ["Si", 1.0, 0.5, 0.206], ["Si", 0.1667, 0.8333, 0.206], ["Si", 0.0, 0.0, 0.206], ["Si", 0.1667, 0.3333, 0.206], ["Si", 0.3333, 0.6667, 0.206], ["Si", 0.3333, 0.1667, 0.206], ["Si", 0.5, 0.5, 0.206], ["Si", 0.6667, 0.8333, 0.206], ["Si", 0.5, 1.0, 0.206], ["Si", 0.6667, 0.3333, 0.206], ["Si", 0.8333, 0.6667, 0.206], ["Si", 0.8333, 0.1667, 0.206], ["C", 0.1667, 0.6667, 0.2189], ["C", 0.3333, 0.0, 0.2189], ["C", 0.1667, 0.1667, 0.2189], ["C", 0.3333, 0.5, 0.2189], ["C", 0.5, 0.8333, 0.2189], ["C", 0.5, 0.3333, 0.2189], ["C", 0.6667, 0.6667, 0.2189], ["C", 0.8333, 0.0, 0.2189], ["C", 0.6667, 0.1667, 0.2189], ["C", 0.8333, 0.5, 0.2189], ["C", 0.0, 0.8333, 0.2189], ["C", 0.0, 0.3333, 0.2189], ["H", 0.1667, 0.6667, 0.2408], ["H", 0.3333, 0.0, 0.2408], ["H", 0.1667, 0.1667, 0.2408], ["H", 0.3333, 0.5, 0.2408], ["H", 0.5, 0.8333, 0.2408], ["H", 0.5, 0.3333, 0.2408], ["H", 0.6667, 0.6667, 0.2408], ["H", 0.8333, 0.0, 0.2408], ["H", 0.6667, 0.1667, 0.2408], ["H", 0.8333, 0.5, 0.2408], ["H", 0.0, 0.8333, 0.2408], ["H", 0.0, 0.3333, 0.2408], ["O", 0.9591, 0.3384, 0.8278], ["O", 0.4584, 0.4758, 0.9663], ["O", 0.5835, 0.8487, 0.8013], ["La", 0.7678, 0.4788, 0.6748], ["La", 0.1913, 0.2461, 0.7488], ["La", 0.0659, 0.7004, 0.9324], ["O", 0.6972, 0.8284, 0.9647], ["Sc", 0.5518, 0.333, 0.6176], ["O", 0.3909, 0.1841, 0.8595], ["O", 0.141, 0.2007, 0.9053], ["O", 0.8498, 0.6647, 0.5935], ["N", 0.7303, 0.1259, 0.7092], ["O", 0.8078, 0.7067, 0.7003], ["Sc", 0.7637, 0.911, 0.8783], ["Sc", 0.3331, 0.7753, 0.6863], ["O", 0.3485, 0.8307, 0.85], ["La", 0.3695, 0.8612, 0.8046], ["O", 0.0032, 0.499, 0.9637], ["La", 0.7835, 0.3076, 0.9334], ["O", 0.0165, 0.1359, 0.7846], ["O", 0.1931, 0.833, 0.9664], ["N", 0.1237, 0.6561, 0.6993], ["O", 0.5555, 0.1136, 0.9171], ["O", 0.2271, 0.9244, 0.9098], ["La", 0.9645, 0.057, 0.9411], ["O", 0.8995, 0.882, 0.9046], ["Sc", 0.6072, 0.0856, 0.6738], ["N", 0.2404, 0.6274, 0.7839], ["N", 0.5996, 0.4893, 0.6482], ["O", 0.6314, 0.44, 0.8301], ["O", 0.6501, 0.9296, 0.6599], ["O", 0.298, 0.6251, 0.6564], ["La", 0.7461, 0.5979, 0.7428], ["O", 0.6503, 0.7158, 0.8585], ["O", 0.6915, 0.3351, 0.5915], ["La", 0.1499, 0.0457, 0.6241], ["O", 0.7307, 0.0807, 0.8564], ["La", 0.5514, 0.4415, 0.8744], ["N", 0.376, 0.9836, 0.6745], ["O", 0.2233, 0.2805, 0.6578], ["O", 0.9923, 0.8071, 0.6485], ["La", 0.0119, 0.9008, 0.7824], ["La", 0.3702, 0.6507, 0.8734], ["La", 0.0711, 0.8536, 0.6972], ["La", 0.65, 0.2103, 0.743], ["O", 0.7369, 0.4743, 0.9053], ["La", 0.9798, 0.2608, 0.8754], ["O", 0.3502, 0.6792, 0.964], ["N", 0.9869, 0.4826, 0.5953], ["O", 0.1399, 0.5176, 0.9006], ["La", 0.4797, 0.8623, 0.6223], ["O", 0.6501, 0.2478, 0.6472], ["N", 0.1664, 0.0664, 0.9737], ["O", 0.1992, 0.4463, 0.7289], ["La", 0.6089, 0.6461, 0.8134], ["O", 0.9601, 0.0481, 0.8542], ["O", 0.6849, 0.7689, 0.7497], ["O", 0.9737, 0.9852, 0.5941], ["N", 0.3226, 0.6621, 0.598], ["La", 0.5143, 0.0462, 0.8728], ["O", 0.9572, 0.4264, 0.6526], ["La", 0.0976, 0.6595, 0.6251], ["O", 0.5315, 0.5078, 0.5942], ["La", 0.8212, 0.4388, 0.8079], ["La", 0.4286, 0.6405, 0.7532], ["O", 0.6062, 0.3603, 0.7132], ["N", 0.1964, 0.1063, 0.7145], ["La", 0.4297, 0.2338, 0.8099], ["La", 0.1231, 0.4222, 0.6819], ["O", 0.5369, 0.0362, 0.5926], ["La", 0.7871, 0.0829, 0.8116], ["N", 0.6431, 0.345, 0.9626], ["La", 0.1357, 0.0227, 0.8776], ["La", 0.3811, 0.2255, 0.6844], ["La", 0.6641, 0.5788, 0.9403], ["La", 0.7179, 0.8931, 0.7061], ["O", 0.4744, 0.78, 0.714], ["O", 0.1289, 0.2988, 0.9685], ["O", 0.2409, 0.9934, 0.7978], ["La", 0.3308, 0.4629, 0.6217], ["O", 0.834, 0.1118, 0.9092], ["O", 0.362, 0.4817, 0.8417], ["O", 0.1786, 0.86, 0.5953], ["O", 0.8128, 0.1451, 0.9655], ["O", 0.6604, 0.8364, 0.5953], ["La", 0.2592, 0.4623, 0.9367], ["La", 0.1916, 0.4106, 0.8077], ["O", 0.5522, 0.8585, 0.8937], ["O", 0.463, 0.5386, 0.9074], ["La", 0.8479, 0.2715, 0.6157], ["O", 0.8276, 0.6714, 0.7947], ["N", 0.3984, 0.4218, 0.7789], ["La", 0.0792, 0.5849, 0.7454], ["N", 0.6259, 0.1876, 0.7965], ["O", 0.4875, 0.014, 0.9688], ["O", 0.1336, 0.3074, 0.5952], ["La", 0.7545, 0.7291, 0.6264], ["O", 0.836, 0.4334, 0.7586], ["La", 0.5609, 0.9003, 0.9397], ["O", 0.8778, 0.6891, 0.9655], ["O", 0.0073, 0.7657, 0.7456], ["N", 0.3523, 0.1971, 0.5988], ["La", 0.3632, 0.0993, 0.9437]]}, "structure_after_r2scan": {"lattice_angstrom": [[9.228, 5.328, 0.0], [-9.228, 5.328, 0.0], [0.0, 0.0, 48.89]], "sites_fractional": [["Si", 0.9974, 0.4991, 0.5609], ["Si", 0.1712, 0.8376, 0.5619], ["Si", 0.9979, 0.9968, 0.5609], ["Si", 0.1599, 0.3242, 0.5616], ["Si", 0.3277, 0.6613, 0.5632], ["Si", 0.3368, 0.1708, 0.5637], ["Si", 0.5069, 0.501, 0.5609], ["Si", 0.6619, 0.8307, 0.5618], ["Si", 0.5052, 0.005, 0.5602], ["Si", 0.6721, 0.3381, 0.5585], ["Si", 0.839, 0.6665, 0.5604], ["Si", 0.8339, 0.1651, 0.5503], ["C", 0.1659, 0.6671, 0.5486], ["C", 0.3371, 0.004, 0.5488], ["C", 0.166, 0.1632, 0.5485], ["C", 0.3324, 0.4955, 0.5495], ["C", 0.4976, 0.8319, 0.5487], ["C", 0.5021, 0.3335, 0.5477], ["C", 0.6704, 0.6695, 0.5482], ["C", 0.8307, 0.9959, 0.5476], ["C", 0.6688, 0.1691, 0.5458], ["C", 0.8355, 0.5017, 0.5463], ["C", 0.0033, 0.8347, 0.5478], ["C", 0.0011, 0.3334, 0.5467], ["Si", 0.1665, 0.6674, 0.5099], ["Si", 0.3332, 0.0004, 0.5099], ["Si", 0.1676, 0.1659, 0.5098], ["Si", 0.3333, 0.4988, 0.5102], ["Si", 0.4982, 0.8317, 0.5098], ["Si", 0.4997, 0.3333, 0.5093], ["Si", 0.6668, 0.6669, 0.5095], ["Si", 0.8326, 0.9979, 0.5081], ["Si", 0.666, 0.167, 0.5074], ["Si", 0.8339, 0.5012, 0.5086], ["Si", 0.0015, 0.8336, 0.5094], ["Si", 0.0012, 0.3345, 0.5079], ["C", 0.1667, 0.5, 0.4963], ["C", 0.3333, 0.8333, 0.4963], ["C", 0.1667, 1.0, 0.4963], ["C", 0.3333, 0.3333, 0.4963], ["C", 0.5, 0.6667, 0.4963], ["C", 0.5, 0.1667, 0.4963], ["C", 0.6667, 0.5, 0.4963], ["C", 0.8333, 0.8333, 0.4963], ["C", 0.6667, 1.0, 0.4963], ["C", 0.8333, 0.3333, 0.4963], ["C", 0.0, 0.6667, 0.4963], ["C", 0.0, 0.1667, 0.4963], ["Si", 0.1667, 0.5, 0.4575], ["Si", 0.3333, 0.8333, 0.4575], ["Si", 0.1667, 1.0, 0.4575], ["Si", 0.3333, 0.3333, 0.4575], ["Si", 0.5, 0.6667, 0.4575], ["Si", 0.5, 0.1667, 0.4575], ["Si", 0.6667, 0.5, 0.4575], ["Si", 0.8333, 0.8333, 0.4575], ["Si", 0.6667, 1.0, 0.4575], ["Si", 0.8333, 0.3333, 0.4575], ["Si", 0.0, 0.6667, 0.4575], ["Si", 0.0, 0.1667, 0.4575], ["C", 0.1667, 0.6667, 0.4446], ["C", 0.3333, 0.0, 0.4446], ["C", 0.1667, 0.1667, 0.4446], ["C", 0.3333, 0.5, 0.4446], ["C", 0.5, 0.8333, 0.4446], ["C", 0.5, 0.3333, 0.4446], ["C", 0.6667, 0.6667, 0.4446], ["C", 0.8333, 0.0, 0.4446], ["C", 0.6667, 0.1667, 0.4446], ["C", 0.8333, 0.5, 0.4446], ["C", 0.0, 0.8333, 0.4446], ["C", 0.0, 0.3333, 0.4446], ["Si", 0.1667, 0.6667, 0.406], ["Si", 0.3333, 0.0, 0.406], ["Si", 0.1667, 0.1667, 0.406], ["Si", 0.3333, 0.5, 0.406], ["Si", 0.5, 0.8333, 0.406], ["Si", 0.5, 0.3333, 0.406], ["Si", 0.6667, 0.6667, 0.406], ["Si", 0.8333, 0.0, 0.406], ["Si", 0.6667, 0.1667, 0.406], ["Si", 0.8333, 0.5, 0.406], ["Si", 0.0, 0.8333, 0.406], ["Si", 0.0, 0.3333, 0.406], ["C", 1.0, 0.5, 0.3933], ["C", 0.1667, 0.8333, 0.3933], ["C", 0.0, 0.0, 0.3933], ["C", 0.1667, 0.3333, 0.3933], ["C", 0.3333, 0.6667, 0.3933], ["C", 0.3333, 0.1667, 0.3933], ["C", 0.5, 0.5, 0.3933], ["C", 0.6667, 0.8333, 0.3933], ["C", 0.5, 1.0, 0.3933], ["C", 0.6667, 0.3333, 0.3933], ["C", 0.8333, 0.6667, 0.3933], ["C", 0.8333, 0.1667, 0.3933], ["Si", 1.0, 0.5, 0.3545], ["Si", 0.1667, 0.8333, 0.3545], ["Si", 0.0, 0.0, 0.3545], ["Si", 0.1667, 0.3333, 0.3545], ["Si", 0.3333, 0.6667, 0.3545], ["Si", 0.3333, 0.1667, 0.3545], ["Si", 0.5, 0.5, 0.3545], ["Si", 0.6667, 0.8333, 0.3545], ["Si", 0.5, 1.0, 0.3545], ["Si", 0.6667, 0.3333, 0.3545], ["Si", 0.8333, 0.6667, 0.3545], ["Si", 0.8333, 0.1667, 0.3545], ["C", 0.1667, 0.6667, 0.3416], ["C", 0.3333, 0.0, 0.3416], ["C", 0.1667, 0.1667, 0.3416], ["C", 0.3333, 0.5, 0.3416], ["C", 0.5, 0.8333, 0.3416], ["C", 0.5, 0.3333, 0.3416], ["C", 0.6667, 0.6667, 0.3416], ["C", 0.8333, 0.0, 0.3416], ["C", 0.6667, 0.1667, 0.3416], ["C", 0.8333, 0.5, 0.3416], ["C", 0.0, 0.8333, 0.3416], ["C", 0.0, 0.3333, 0.3416], ["H", 0.1667, 0.6667, 0.3197], ["H", 0.3333, 0.0, 0.3197], ["H", 0.1667, 0.1667, 0.3197], ["H", 0.3333, 0.5, 0.3197], ["H", 0.5, 0.8333, 0.3197], ["H", 0.5, 0.3333, 0.3197], ["H", 0.6667, 0.6667, 0.3197], ["H", 0.8333, 0.0, 0.3197], ["H", 0.6667, 0.1667, 0.3197], ["H", 0.8333, 0.5, 0.3197], ["H", 0.0, 0.8333, 0.3197], ["H", 0.0, 0.3333, 0.3197], ["Si", 0.9968, 0.496, 0.9984], ["Si", 0.1686, 0.8301, 0.9995], ["Si", 0.0282, 0.0095, 0.0024], ["Si", 0.156, 0.3278, 0.0021], ["Si", 0.3339, 0.6676, 0.9983], ["Si", 0.307, 0.1554, 0.0023], ["Si", 0.4889, 0.4936, 0.9996], ["Si", 0.6761, 0.8306, 0.9994], ["Si", 0.4995, 0.0087, 0.0006], ["Si", 0.6599, 0.3382, 0.9976], ["Si", 0.8411, 0.6694, 0.9995], ["Si", 0.8292, 0.1629, 0.9995], ["C", 0.1661, 0.6632, 0.0118], ["C", 0.3297, 0.9983, 0.0133], ["C", 0.1651, 0.1762, 0.0183], ["C", 0.3275, 0.4999, 0.0125], ["C", 0.505, 0.8372, 0.0106], ["C", 0.4883, 0.3267, 0.0118], ["C", 0.6659, 0.6607, 0.0117], ["C", 0.8424, 0.9999, 0.0113], ["C", 0.6664, 0.1711, 0.0123], ["C", 0.8327, 0.5001, 0.012], ["C", 0.0044, 0.8324, 0.0134], ["C", 0.9924, 0.3311, 0.013], ["Si", 0.1662, 0.6656, 0.0508], ["Si", 0.3327, 0.9997, 0.0518], ["Si", 0.1667, 0.1685, 0.0544], ["Si", 0.3318, 0.4999, 0.0513], ["Si", 0.501, 0.8339, 0.0507], ["Si", 0.4974, 0.3313, 0.051], ["Si", 0.6665, 0.6651, 0.051], ["Si", 0.8359, 0.0002, 0.051], ["Si", 0.6671, 0.1684, 0.051], ["Si", 0.8333, 0.4996, 0.0508], ["Si", 0.0006, 0.8325, 0.0517], ["Si", 0.998, 0.3331, 0.0514], ["C", 0.1667, 0.5, 0.0643], ["C", 0.3333, 0.8333, 0.0643], ["C", 0.1667, 1.0, 0.0643], ["C", 0.3333, 0.3333, 0.0643], ["C", 0.5, 0.6667, 0.0643], ["C", 0.5, 0.1667, 0.0643], ["C", 0.6667, 0.5, 0.0643], ["C", 0.8333, 0.8333, 0.0643], ["C", 0.6667, 1.0, 0.0643], ["C", 0.8333, 0.3333, 0.0643], ["C", 0.0, 0.6667, 0.0643], ["C", 0.0, 0.1667, 0.0643], ["Si", 0.1667, 0.5, 0.103], ["Si", 0.3333, 0.8333, 0.103], ["Si", 0.1667, 1.0, 0.103], ["Si", 0.3333, 0.3333, 0.103], ["Si", 0.5, 0.6667, 0.103], ["Si", 0.5, 0.1667, 0.103], ["Si", 0.6667, 0.5, 0.103], ["Si", 0.8333, 0.8333, 0.103], ["Si", 0.6667, 1.0, 0.103], ["Si", 0.8333, 0.3333, 0.103], ["Si", 0.0, 0.6667, 0.103], ["Si", 0.0, 0.1667, 0.103], ["C", 0.1667, 0.6667, 0.1159], ["C", 0.3333, 0.0, 0.1159], ["C", 0.1667, 0.1667, 0.1159], ["C", 0.3333, 0.5, 0.1159], ["C", 0.5, 0.8333, 0.1159], ["C", 0.5, 0.3333, 0.1159], ["C", 0.6667, 0.6667, 0.1159], ["C", 0.8333, 0.0, 0.1159], ["C", 0.6667, 0.1667, 0.1159], ["C", 0.8333, 0.5, 0.1159], ["C", 0.0, 0.8333, 0.1159], ["C", 0.0, 0.3333, 0.1159], ["Si", 0.1667, 0.6667, 0.1545], ["Si", 0.3333, 0.0, 0.1545], ["Si", 0.1667, 0.1667, 0.1545], ["Si", 0.3333, 0.5, 0.1545], ["Si", 0.5, 0.8333, 0.1545], ["Si", 0.5, 0.3333, 0.1545], ["Si", 0.6667, 0.6667, 0.1545], ["Si", 0.8333, 0.0, 0.1545], ["Si", 0.6667, 0.1667, 0.1545], ["Si", 0.8333, 0.5, 0.1545], ["Si", 0.0, 0.8333, 0.1545], ["Si", 0.0, 0.3333, 0.1545], ["C", 1.0, 0.5, 0.1673], ["C", 0.1667, 0.8333, 0.1673], ["C", 0.0, 0.0, 0.1673], ["C", 0.1667, 0.3333, 0.1673], ["C", 0.3333, 0.6667, 0.1673], ["C", 0.3333, 0.1667, 0.1673], ["C", 0.5, 0.5, 0.1673], ["C", 0.6667, 0.8333, 0.1673], ["C", 0.5, 1.0, 0.1673], ["C", 0.6667, 0.3333, 0.1673], ["C", 0.8333, 0.6667, 0.1673], ["C", 0.8333, 0.1667, 0.1673], ["Si", 1.0, 0.5, 0.206], ["Si", 0.1667, 0.8333, 0.206], ["Si", 0.0, 0.0, 0.206], ["Si", 0.1667, 0.3333, 0.206], ["Si", 0.3333, 0.6667, 0.206], ["Si", 0.3333, 0.1667, 0.206], ["Si", 0.5, 0.5, 0.206], ["Si", 0.6667, 0.8333, 0.206], ["Si", 0.5, 1.0, 0.206], ["Si", 0.6667, 0.3333, 0.206], ["Si", 0.8333, 0.6667, 0.206], ["Si", 0.8333, 0.1667, 0.206], ["C", 0.1667, 0.6667, 0.2189], ["C", 0.3333, 0.0, 0.2189], ["C", 0.1667, 0.1667, 0.2189], ["C", 0.3333, 0.5, 0.2189], ["C", 0.5, 0.8333, 0.2189], ["C", 0.5, 0.3333, 0.2189], ["C", 0.6667, 0.6667, 0.2189], ["C", 0.8333, 0.0, 0.2189], ["C", 0.6667, 0.1667, 0.2189], ["C", 0.8333, 0.5, 0.2189], ["C", 0.0, 0.8333, 0.2189], ["C", 0.0, 0.3333, 0.2189], ["H", 0.1667, 0.6667, 0.2408], ["H", 0.3333, 0.0, 0.2408], ["H", 0.1667, 0.1667, 0.2408], ["H", 0.3333, 0.5, 0.2408], ["H", 0.5, 0.8333, 0.2408], ["H", 0.5, 0.3333, 0.2408], ["H", 0.6667, 0.6667, 0.2408], ["H", 0.8333, 0.0, 0.2408], ["H", 0.6667, 0.1667, 0.2408], ["H", 0.8333, 0.5, 0.2408], ["H", 0.0, 0.8333, 0.2408], ["H", 0.0, 0.3333, 0.2408], ["O", 0.926, 0.2863, 0.8299], ["O", 0.4657, 0.4882, 0.9664], ["O", 0.5527, 0.7886, 0.8014], ["La", 0.7539, 0.4514, 0.6743], ["La", 0.1369, 0.19, 0.7478], ["La", 0.0351, 0.6734, 0.9334], ["O", 0.6952, 0.8242, 0.9655], ["Sc", 0.5411, 0.3062, 0.6184], ["O", 0.3408, 0.1153, 0.8576], ["O", 0.1097, 0.1472, 0.9062], ["O", 0.8524, 0.662, 0.5934], ["N", 0.7083, 0.0782, 0.7107], ["O", 0.7904, 0.6716, 0.7012], ["Sc", 0.7241, 0.8737, 0.8805], ["Sc", 0.3225, 0.7478, 0.6865], ["O", 0.3082, 0.7514, 0.8497], ["La", 0.3382, 0.7984, 0.8051], ["O", 0.9981, 0.4912, 0.9643], ["La", 0.7534, 0.2824, 0.9345], ["O", 0.977, 0.0712, 0.7869], ["O", 0.1839, 0.8269, 0.9658], ["N", 0.1093, 0.6254, 0.699], ["O", 0.5238, 0.155, 0.908], ["O", 0.2091, 0.885, 0.9082], ["La", 0.9414, 0.0287, 0.9423], ["O", 0.8594, 0.8357, 0.9078], ["Sc", 0.5928, 0.0571, 0.6749], ["N", 0.2098, 0.5677, 0.7842], ["N", 0.5936, 0.4693, 0.6474], ["O", 0.602, 0.3811, 0.8335], ["O", 0.6066, 0.8824, 0.6627], ["O", 0.2817, 0.6021, 0.6555], ["La", 0.7311, 0.5545, 0.743], ["O", 0.6171, 0.686, 0.8591], ["O", 0.6864, 0.3321, 0.5916], ["La", 0.142, 0.0294, 0.6243], ["O", 0.6693, 0.0151, 0.8578], ["La", 0.5319, 0.3515, 0.8797], ["N", 0.3644, 0.961, 0.6776], ["O", 0.213, 0.2581, 0.6566], ["O", 0.9792, 0.7857, 0.6486], ["La", 0.9851, 0.8491, 0.7854], ["La", 0.355, 0.5873, 0.8735], ["La", 0.053, 0.8197, 0.6982], ["La", 0.625, 0.1662, 0.7435], ["O", 0.7602, 0.4738, 0.9074], ["La", 0.9499, 0.2239, 0.8778], ["O", 0.3443, 0.6726, 0.9642], ["N", 0.9813, 0.4714, 0.5948], ["O", 0.1213, 0.4506, 0.8989], ["La", 0.4697, 0.8521, 0.621], ["O", 0.6331, 0.2165, 0.6468], ["N", 0.1576, 0.0632, 0.9737], ["O", 0.1676, 0.399, 0.7275], ["La", 0.5787, 0.5902, 0.8168], ["O", 0.9161, 0.0039, 0.8558], ["O", 0.6524, 0.7104, 0.7497], ["O", 0.974, 0.9853, 0.594], ["N", 0.3185, 0.6528, 0.598], ["La", 0.4468, 0.9709, 0.8743], ["O", 0.9409, 0.4005, 0.6512], ["La", 0.0881, 0.6444, 0.6252], ["O", 0.5282, 0.5039, 0.5942], ["La", 0.7902, 0.3844, 0.8088], ["La", 0.4005, 0.5793, 0.7543], ["O", 0.5918, 0.3238, 0.7125], ["N", 0.1712, 0.068, 0.7144], ["La", 0.3971, 0.1806, 0.81], ["La", 0.1097, 0.3961, 0.6805], ["O", 0.542, 0.0362, 0.5926], ["La", 0.7492, 0.0256, 0.814], ["N", 0.6505, 0.3584, 0.9633], ["La", 0.0927, 0.9744, 0.8773], ["La", 0.3624, 0.193, 0.6862], ["La", 0.6634, 0.5761, 0.938], ["La", 0.6832, 0.8402, 0.7071], ["O", 0.4384, 0.7258, 0.7162], ["O", 0.128, 0.2944, 0.9693], ["O", 0.2131, 0.935, 0.8004], ["La", 0.3244, 0.4477, 0.6213], ["O", 0.7907, 0.0658, 0.9111], ["O", 0.3368, 0.4248, 0.8399], ["O", 0.1784, 0.8505, 0.5957], ["O", 0.813, 0.1415, 0.9661], ["O", 0.6596, 0.8338, 0.5955], ["La", 0.2568, 0.4498, 0.9382], ["La", 0.1572, 0.3504, 0.8084], ["O", 0.5086, 0.8028, 0.8988], ["O", 0.4437, 0.4661, 0.9068], ["La", 0.8425, 0.2588, 0.6135], ["O", 0.7968, 0.6182, 0.7966], ["N", 0.3469, 0.3487, 0.7778], ["La", 0.0595, 0.5419, 0.7447], ["N", 0.599, 0.1399, 0.7964], ["O", 0.4923, 0.027, 0.9669], ["O", 0.1275, 0.3023, 0.5945], ["La", 0.7416, 0.7082, 0.6257], ["O", 0.8178, 0.3868, 0.7595], ["La", 0.5499, 0.8825, 0.9424], ["O", 0.8708, 0.6902, 0.966], ["O", 0.9875, 0.7258, 0.7469], ["N", 0.3422, 0.187, 0.5988], ["La", 0.3256, 0.0675, 0.942]]}, "definitions": "The barrier for holes is the channel's valence edge less the insulator's, and that for electrons is the insulator's conduction edge less the channel's. By our own rule, the glass's valence edge passes over one filled level for every 20 anions, which in oxides usually puts it 0.2 to 0.7 eV under the highest, and with nitrogen can put it further. Its conduction edge passes over up to as many empty levels that are spread over fewer than ten atoms.", "run_times": ["r²SCAN and HSE06 on the channel's crystal (8 atoms): 8 s on 16 vCPUs (Intel Xeon).", "melt, quench and vibrations of the glass with PET-MAD, 6 runs (92 atoms): 1,493 to 1,580 s each on 4 vCPUs (AMD EPYC).", "r²SCAN relaxation of the glass in the DFT code, 6 runs (92 atoms): 249 to 747 s each on 16 vCPUs (AMD EPYC, Intel Xeon).", "levels of the glass in the DFT code, once with HSE06 and twice with dielectric-dependent PBE0, 6 runs (92 atoms): 270 to 1,005 s each on 16 vCPUs (AMD EPYC, Intel Xeon).", "melt and quench of the insulator on the channel with PET-MAD, 10 runs (271 atoms): 1,049 to 1,823 s each on 16 vCPUs (AMD EPYC).", "r²SCAN relaxation of the stack in the DFT code, 10 runs (367 atoms): 243 to 1,131 s each on 16 vCPUs (AMD EPYC, Intel Xeon)."]}